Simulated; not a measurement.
{"formula": "ZrB2", "space_group": "P6/mmm", "property": "core-level shift in X-ray photoemission", "of": {"line": "Zr 3d", "reference": "zirconium, in space group 194"}, "method": {"name": "r²SCAN without spin–orbit coupling, with a core electron lifted to the Fermi level on one atom in a supercell of 81 atoms, and the valence electrons relaxed (ΔSCF). Our own script subtracts the reference crystal's result", "program": "VASP 6.6.1", "known_error": "In our tests on 43 lines of metals it missed the measured shifts by 0.3 eV on average, and Pd's and Pt's in intermetallics were about 0.6 too high."}, "notes": ["A positive shift is a higher binding energy than the reference's. The initial-state part is from the level's depth in the ground state, and the screening part is positive where the hole is screened less well than in the reference. Satellites, vibrations and surfaces are left out.", "The level's depth is from the crystal's own cell, and the screening part from two runs of the supercell with the same settings, with the hole and without. There the hole's atom is a species of its own, and the others may have softer PAW files.", "The reference was calculated at its measured structure."], "structure": {"cell": {"a": 3.168, "c": 3.551}, "sites": [["Zr", "1a", 0, 0, 0], ["B", "2d", "1/3", "2/3", 0.5]], "relaxed_in": "r²SCAN", "starting_structure": "a measured one from the Crystallography Open Database"}, "values": {"binding_energy_from_the_fermi_level_eV": 179.09, "binding_energy_shift_eV": 0.29, "initial_state_part_eV": -0.22, "screening_part_eV": 0.52, "counted_from": "the Fermi level", "reference_counted_from": "the Fermi level"}, "measured": ["The measured binding energy of the core level of its Zr atoms is 178.9 eV, for the 3d5/2 line, counted from the Fermi level, by x-ray photoemission, on an epitaxial film (Magnuson et al., arXiv:1801.08663, 2018)."], "ground_state": {"method": "r²SCAN", "program": "our DFT code", "energy_above_hull_meV_per_atom": 0, "magnetic_order": "none"}, "run_times": {"this_property": ["VASP, r²SCAN ground state with its core levels, 2 runs: 29 s (3 atoms, 8,379 k-points) and 45 s (2 atoms, 5,733 k-points) on 16 vCPUs (AMD EPYC).", "VASP, r²SCAN ΔSCF core-level binding energy from a ground state and a core-hole run, 2 runs (48 k-points): 6.4 min (81 atoms) and 9.2 min (36 atoms) on 16 vCPUs (AMD EPYC).", "Together these used 4.5 vCPU-hours.", "Its runs, timed or not, include those on its reference."]}}